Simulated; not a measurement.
{"formula": "Y3Ir2Ga9", "space_group": "Immm", "property": "relaxed structure and formation energy", "method": {"name": "r²SCAN", "program": "dft", "known_error": "On alloys and other crystals with few anions or none in our tests, it missed measured formation enthalpies by 0.05 eV per atom and volumes by 1.5% on average. Its competing phases and elements may have used any of our builds. Put on one zero, their energies agreed within 0.13 meV per atom in nine of ten, but about one magnetic run in fifty ended in another state."}, "notes": ["A learned potential took the relaxation's first steps, and DFT finished it. No distortion of lower symmetry was looked for, except any that an order of spins or orbitals brings, so the crystal may be unstable against one.", "The values with spin–orbit coupling rest on a further run, with no atom moved. All the others leave it out.", "The hull is built from a list of measured and predicted phases of these elements, in the same method. Most of those were relaxed by a learned potential and then loosely by DFT, which in a few left the potential's cell as it was.", "In our tests the cohesive energies of 22 transition metals missed by 0.4 eV per atom on average, and a compound carries its elements' errors in proportion.", "The states at the Fermi level are averaged over about 0.1 eV.", "A label such as Y1 counts that element's sites, in the structure's order.", "The formation energy is relative to hcp Y (ferromagnetic in r²SCAN, unlike the real metal; the moments lower that metal by about 40 meV per Y atom), fcc Ir and α-Ga.", "Our list of phases has no other structure of this formula, so none was compared."], "values": {"formation_energy_eV_per_atom": -0.694, "energy_above_hull_meV_per_atom": 64, "cohesive_energy_eV_per_atom": 4.42, "band_gap_eV": 0.0, "states_at_fermi_level_per_eV_per_atom": 0.25, "unenhanced_sommerfeld_coefficient_mJ_per_K2_per_mol_of_atoms": 0.58, "density_g_per_cm3": 8.61, "volume_Å3_per_atom": 17.61, "magnetic_order": "none", "formation_energy_with_spin_orbit_eV_per_atom": -0.688, "band_gap_with_spin_orbit_eV": 0.0, "states_at_fermi_level_with_spin_orbit_per_eV_per_atom": 0.25, "dimensions_of_bonding": 3, "is_polar": false, "nearest_neighbours_Å": {"Ga–Ga": 2.54, "Ir–Ga": 2.59, "Y–Ir": 3.01, "Y–Ga": 3.04}, "neighbours": {"Y1": "12 Ga (8 at 3.12 and 4 at 3.13 Å) and 2 Y at 3.68 Å", "Y2": "2 Ir at 3.01 Å, 14 Ga at 3.04 to 3.48 Å and 1 Y at 3.68 Å", "Ir": "8 Ga (2 at 2.59, 2 at 2.70 and 4 at 2.71 Å) and 2 Y at 3.01 Å", "Ga1": "4 Ga at 2.64 Å, 4 Ir at 2.70 Å and 4 Y at 3.28 Å", "Ga2": "4 Ga (2 at 2.54, 1 at 2.64 and 1 at 2.73 Å), 2 Ir at 2.71 Å and 4 Y (2 at 3.07, 1 at 3.13 and 1 at 3.34 Å) [1 more Ga at 3.31 Å]", "Ga3": "4 Ga (2 at 2.54, 1 at 2.56 and 1 at 2.73 Å), 1 Ir at 2.59 Å and 5 Y (2 at 3.04, 2 at 3.12 and 1 at 3.48 Å)"}, "shortest_distances_of_other_pairs_Å": {"Ir–Ir": 3.35}, "lowest_mixture_of_other_formulas": [{"formula": "Y2Ir3Ga9", "space_group": "Cmcm", "share_of_atoms": 0.583, "formation_energy_eV_per_atom": -0.739, "structure_is_from": "the Materials Project"}, {"formula": "YGa2", "space_group": "P6/mmm", "share_of_atoms": 0.357, "formation_energy_eV_per_atom": -0.773, "structure_is_from": "the Materials Project"}, {"formula": "Y2Ir3Ga5", "space_group": "Ibam", "share_of_atoms": 0.059, "formation_energy_eV_per_atom": -0.843, "structure_is_from": "Alexandria"}], "energy_above_that_mixture_meV_per_atom": 64}, "structure": {"cell": {"a": 4.234, "b": 9.423, "c": 12.363}, "sites": [["Y", "2a", 0, 0, 0], ["Y", "4i", 0, 0, 0.2974], ["Ir", "4h", 0, 0.1776, 0.5], ["Ga", "2d", 0.5, 0, 0.5], ["Ga", "8l", 0, 0.2822, 0.1339], ["Ga", "8l", 0, 0.364, 0.346]], "relaxed_in": "r²SCAN", "before_relaxation": {"source": "a calculated one from the Alexandria database", "space_group": "Immm", "cell": {"a": 4.271, "b": 9.53, "c": 12.434}, "sites": [["Y", "2a", 0, 0, 0], ["Y", "4i", 0, 0, 0.2981], ["Ir", "4h", 0, 0.1787, 0.5], ["Ga", "2d", 0.5, 0, 0.5], ["Ga", "8l", 0, 0.2822, 0.134], ["Ga", "8l", 0, 0.3644, 0.3453]]}}, "notes_on_the_results": {"notes": ["No lower state came from starting with parallel or opposed spins.", "Its electrons could fill whole bands, but these overlap the next by at least 0.98 eV."]}, "run_times": {"relaxation_and_ground_state": ["The learned potential PET-MAD, first guess at the structure, which DFT may not use (14 atoms): 10 s on 4 vCPUs (Intel Xeon).", "r²SCAN single point, 8 runs (14 atoms): from 19 s (144 k-points, light settings) to 68 s (135 k-points, spin-polarised, light settings) on 4 vCPUs (Intel Xeon), summing to 5.1 min.", "r²SCAN single point, 5 runs: from 7 s (14 atoms, 400 k-points) to 28 s (28 atoms, 72 k-points, spin-polarised, light settings) on 16 vCPUs, summing to 89 s.", "r²SCAN relaxation (14 atoms, 160 k-points, 6 steps): 9 s on 16 vCPUs (AMD EPYC).", "r²SCAN single point with band energies (14 atoms, 288 k-points, bands at 166 k-points): 13 s on 16 vCPUs (AMD EPYC).", "r²SCAN single point with density of states (14 atoms, 81 k-points, 648-point k-mesh for the density of states): 25 s on 16 vCPUs (Intel Xeon).", "r²SCAN+SOC single point with density of states (14 atoms, 81 k-points, 648-point k-mesh for the density of states): 59 s on 16 vCPUs (Intel Xeon).", "Together these used 73 vCPU-minutes."]}}